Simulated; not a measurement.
{"formula": "KFeCr2O8", "space_group": "C2/m", "property": "lattice thermal conductivity", "of": {"temperature_K": 600}, "method": {"name": "the phonons' Boltzmann equation by relaxation times, with three-phonon and isotope scattering but none by spins, and wave-like tunnelling between branches, on forces from r²SCAN+U", "program": "The DFT code and phono3py 4.13, with our own scripts for the force constants", "known_error": "In our tests near 300 K, some in PBEsol, crystals that were too anharmonic for this method or had imaginary modes came out at 0.3 to 4 times the measured value."}, "notes": ["The crystal is taken as perfectly ordered, and any mixing of its elements on one kind of site, as in a solid solution, would usually lower the conductivity, and greatly if their masses differ widely.", "The forces are those of the antiferromagnetic state that was calculated, at 0 K. Heat that the spins carry is left out, and so is their scattering of phonons. That scattering would lower the lattice's part, above all where the spins are disordered. In our test at 300 K, MnF₂, MnO and MnTe, and NiO and Fe₂O₃ with a U, came out at 0.7 to 1.4 times their measured conductivities, but Cr₂O₃ at 3.4 times.", "An element's sites are numbered in the order in which the structure lists them.", "Wavevectors q are in the reciprocal axes of the conventional cell.", "The remaining notes are on the crystal's structure and ground state.", "In our tests on oxides, the gap in r²SCAN with a U missed measured ones by 0.5 eV on average, and was about as often too wide as too narrow.", "r²SCAN+U can choose the wrong magnetic order, or give one to a crystal that really has none."], "caution": "Some of these results are doubtful; see the notes after them.", "structure": {"cell": {"a": 8.64, "b": 5.496, "c": 7.682, "beta": 94.9}, "sites": [["K", "2a", 0, 0, 0], ["Fe", "2c", 0, 0, 0.5], ["Cr", "4i", 0.3743, 0, 0.7074], ["O", "4i", 0.2284, 0, 0.5568], ["O", "4i", 0.3152, 0, 0.8986], ["O", "8j", 0.0191, 0.2513, 0.3156]], "relaxed_in": "r²SCAN+U (U = 2.5 eV on Fe and 1 eV on Cr)", "starting_structure": "a calculated one from the Materials Project"}, "values": {"conductivity_W_per_m_K": null}, "ground_state": {"method": "r²SCAN+U", "program": "dft", "energy_above_hull_meV_per_atom": 0, "magnetic_order": "antiferromagnetic"}, "notes_on_the_results": {"notes": ["The conductivity isn't settled, since the fitted force constants give imaginary phonons, among them one of 10i cm⁻¹ at q = (3/5, 0, −3/7) (in the Brillouin zone of C2/m), moving the atoms mostly along b, with 50% of its kinetic energy on O (38% on O3) and 39% on K, which may be the fit's error or a real instability.", "With the imaginary modes simply left out, phono3py gives 1.2 W/(m K) at 600 K, as a mean over directions, with principal values from 0.82 to 1.6. That is by relaxation times and tunnelling, and without four-phonon scattering. It may be far off, and counts as no value. In our test in DFT, five real crystals with modes of up to 110i cm⁻¹ came out at 0.3 to 1.9 times their measured conductivities.", "Its harmonic spectrum, by frozen waves, leaves it unsettled whether any mode is imaginary. The lowest came out at 13i cm⁻¹ at q = (1, 0, 1/2)."]}, "run_times": {"this_property": ["Drawing of randomly displaced supercells: 2 s on 4 vCPUs (Intel Xeon).", "r²SCAN+U single point, 62 runs (spin-polarised): from 10 s (72 atoms, 3 k-points) to 80 s (120 atoms, 6 k-points) on 16 vCPUs (AMD EPYC), summing to 33 min.", "PBEsol+U single point (24 atoms, 24 k-points, spin-polarised): 18 s on 4 vCPUs (AMD EPYC).", "PBEsol+U single point (24 atoms, 120 k-points, spin-polarised): 10 s on 16 vCPUs (AMD EPYC).", "PBEsol+U relaxation (24 atoms, 24 k-points, spin-polarised, 7 steps): 15 s on 16 vCPUs (AMD EPYC).", "PBEsol+U single point with band energies, 3 runs (24 atoms, 120 k-points, spin-polarised): from 14 s (bands at 10 k-points) to 25 s (bands at 66 k-points) on 16 vCPUs (AMD EPYC), summing to 61 s.", "PBEsol+U DFPT permittivity and Born charges with their ground state (24 atoms, 48 k-points, further k-points of its own for the field's response, spin-polarised): 45 s on 16 vCPUs (AMD EPYC).", "phono3py, harmonic phonons, after a fit of force constants to given forces (12 atoms, 630 q-points): 75 s on 16 vCPUs (AMD EPYC).", "phono3py, phonon Boltzmann transport by relaxation times with three-phonon scattering, after a fit of force constants to given forces (12 atoms, 630 q-points): 3.4 min on 16 vCPUs (AMD EPYC).", "Together these used 11 vCPU-hours."]}}